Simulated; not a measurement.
{"formula": "Sc3Pt4Ge4", "space_group": "Immm", "property": "optical response and colour of a metal", "method": {"name": "r²SCAN", "program": "dft", "known_error": "In our tests on 21 metals, its reflectance near 633 nm missed the measured one by 4 percentage points in the median, but by 19 to 28 in copper, TiN and AuAl₂, and in an earlier test by 38 in VN."}, "notes": ["The spectrum is that of independent particles, without local fields or spin–orbit coupling. The free electrons' damping isn't calculated, but taken as 0.1 eV. The transitions between bands are smeared by 0.1 eV, and their lifetimes, which would smooth peaks and dips, are left out.", "A reflectance is a flat surface's at normal incidence, and the colour is that of its mirror reflection in daylight. They and ε are means over polarisations. The film is free-standing and has that mean ε, and the sunlight is AM1.5G. The sphere is far smaller than the wavelength, and a value for a range is a mean over photon energy. The dip is the lowest clear local minimum from 390 to 750 nm, and its place is only rough.", "The lowest plasmon is taken as the first energy at which ε₁ rises through zero with an ε₂ under 2, or under 5 if that zero is sharp. The strongest peak of energy loss can lie far higher. Over 8 eV ε₁ often grazes zero, so the plasmon can be many eV wide, and another zero could have counted. Its energy hasn't been tested against measurement."], "structure": {"cell": {"a": 4.02, "b": 7.001, "c": 13.404}, "sites": [["Sc", "2a", 0, 0, 0], ["Sc", "4j", 0.5, 0, 0.3767], ["Pt", "8l", 0, 0.2963, 0.3278], ["Ge", "4h", 0, 0.1839, 0.5], ["Ge", "4i", 0, 0, 0.2206]], "relaxed_in": "r²SCAN", "starting_structure": "a calculated one from the Alexandria database"}, "values": {"unscreened_plasma_energy_of_free_electrons_eV": 2.86, "least_unscreened_plasma_energy_over_polarisations_eV": 2.13, "polarisation_of_plasmon_and_onset": "along a", "lowest_plasmon_eV": 17.15, "interband_onset_eV": null, "reflectance_percent": {"450 nm": 45, "550 nm": 49, "633 nm": 51, "650 nm": 51}, "permittivity_at_633_nm": {"ε1": 10, "ε2": 22}, "dip_in_reflectance": {"wavelength_nm": 470, "reflectance_percent": 44}, "interband_ε2": {"0.5 eV": 21, "0.75 eV": 14, "1 eV": 11, "1.25 eV": 14, "1.5 eV": 20, "2 eV": 22, "3 eV": 18, "5 eV": 9.6}, "colour_CIELAB": {"L*": 75, "a*": 1, "b*": 5, "C*": 5}, "sunlight_absorbed_by_an_opaque_piece_percent": 52, "daylight_through_a_10_nm_film_percent": 23, "width_of_hyperbolic_range_eV": 0.0, "absorption_of_a_small_sphere_in_water_um2_per_um3": {"400 to 700 nm": 11, "700 to 1350 nm": 3.5}, "mean_interband_ε2_from_800_to_2500_nm": 15}, "ground_state": {"method": "r²SCAN", "program": "dft", "energy_above_hull_meV_per_atom": 57, "magnetic_order": "none"}, "notes_on_the_results": {"notes": ["The free electrons' plasma energy is 2.86 eV (3.5 along a, 2.1 along b and 2.8 along c). The plasmon is given for light polarised along a, where the crystal conducts best. That polarisation's ε₁ first rises through zero at 0.78 eV, but with an ε₂ of 14 that is too damped to count as a plasmon. The lowest zero that is sharp, or has little loss, is the plasmon at 17.15 eV.", "Up to 8 eV, the mean ε₂ of the transitions between bands has a local peak of 22 at 1.9 eV. For light polarised along a, the ε₂ of the transitions between bands is already over 1 at 0.3 eV, the lowest energy that is looked at, so no onset is given. A clear window, in which it stays under 1 just above the plasmon, is looked for only where the plasmon lies under 5 eV.", "At 633 nm, depending on the polarisation, it reflects 52% along a, 52% along b and 49% along c, a contrast of 3 points.", "The absorption of a small sphere of it in water has no strong, clear peak between 0.5 and 5 eV, but rises to 52 μm² per μm³ by 5 eV. The sphere's plasmon needs ε₁ near −3.5 and a small ε₂.", "From 3.80 eV to 5.53 eV, ε₁ is negative for one polarisation and positive for another, and that is the widest of several such stretches. But to count as hyperbolic it has to be larger in size than ε₂ in both, and no such range is 0.05 eV wide. Within that stretch it comes nearest at 4.64 eV, where ε is 0.71 + 11i along a, 1.9 + 9.7i along b and −1.9 + 9.5i along c."]}, "run_times": {"this_property": ["r²SCAN single point with independent-particle optics (11 atoms, 432 k-points, 172 bands, k·p interpolation between the k-points): 3.8 min on 4 vCPUs (AMD EPYC)."]}}